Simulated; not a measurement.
{"formula": "K2OsNCl5", "space_group": "Pnma", "property": "Bader charges", "method": {"name": "r²SCAN, with Bader's analysis of the density", "program": "our DFT code", "known_error": "In our tests on over 100 crystals, our DFT code's and VASP's mean charges of an element differed by 0.01 e in the median, and by about 0.3 e at most, in perchlorates, where our DFT code's match a calculation with all the electrons."}, "notes": ["Sites are numbered by element in the order of the structure's list, and are given only where an element's atoms differ by 0.05 e or more.", "A Bader charge is not an oxidation state: in a salt it's usually smaller, and in an alloy it also counts how the atoms share the space.", "Our own script averages the atoms' charges, and gives any maximum of the density on a bond between two like atoms of a non-metal or metalloid to those atoms.", "The values leave out spin–orbit coupling.", "The remaining notes are on the crystal's structure and ground state.", "The gap of a halide in r²SCAN is typically 25 to 35% too narrow, by our tests."], "structure": {"cell": {"a": 13.258, "b": 9.89, "c": 6.854}, "sites": [["K", "8d", 0.1471, 0.001, 0.1644], ["Os", "4c", 0.4106, 0.25, 0.164], ["N", "4c", 0.0051, 0.25, 0.4873], ["Cl", "4c", 0.0005, 0.25, 0.0373], ["Cl", "4c", 0.2511, 0.25, 0.4], ["Cl", "4c", 0.2814, 0.25, 0.9246], ["Cl", "8d", 0.1048, 0.5119, 0.6888]], "relaxed_in": "r²SCAN", "starting_structure": "a measured one from the Crystallography Open Database"}, "values": {"mean_charges_e": {"K": 0.88, "Os": 1.71, "N": -0.5, "Cl": -0.6}, "charges_of_unlike_sites_e": {"Cl1": -0.57, "Cl2": -0.73, "Cl3": -0.56, "Cl4": -0.56}, "mean_basin_volumes_Å3": {"K": 21.3, "Os": 13.3, "N": 17.9, "Cl": 30.1}}, "ground_state": {"method": "r²SCAN", "program": "our DFT code", "energy_above_hull_meV_per_atom": 79, "magnetic_order": "none"}, "run_times": {"this_property": ["Our DFT code, r²SCAN single point with Bader charges (36 atoms, 54 k-points): 28 s on 16 vCPUs (AMD EPYC)."]}}